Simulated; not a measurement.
{"film": "MoSi2", "face": "tetragonal MoSi₂(110)", "precursor": "MoCl4", "co_reactants": ["SiCl4", "H2"], "about": "A calculated cycle of thermal atomic layer deposition (ALD), in growth on one face of the film itself, so it says nothing of nucleation on another material. Its values are calculated, and use a measurement only where they say so. The precursor and the process may never have been tried, and volatility wasn't calculated. * marks an adsorbed species, (g) a gas and (s) a solid. Formulas show which atoms are joined, and no multiple bonds.", "caveat": "In rev-vdW-DF2's tests of this slab with Cl, CO and an adatom, a finer k-mesh than the energies' moved an energy of adsorption by up to 0.005 eV (0.2%), a wider cell (where the site was the same) by 0.007 eV (0.3%), and more held layers by 0.04 eV (2.1%), where the percentages are of those energies' mean size. The film is taken to be this form of the crystal, though it may grow in another, or be amorphous.", "series": ["Thermal ALD on tetragonal MoSi₂(110) with SiCl4 and then H2, in which the metal's precursor changes", "Thermal ALD on tetragonal MoSi₂(110) from MoCl4, in which the co-reactant changes", "Thermal ALD from MoCl4 and SiCl4 and then H2, in which the film or its face changes"], "conditions": "MoCl4 at 10 Pa for 2 s, then SiCl4 at 100 Pa for 10 s, then H2 at 100 Pa for 10 s, each followed by 5 s in vacuum. Single MoCl4 units are in equilibrium with larger molecules, which are taken to land as such units with no barrier.", "method": {"slab": "The slab was cut from the crystal at rev-vdW-DF2's lattice (a = 3.215, c = 7.867 Å), and is 6.8 Å thick, with its lowest 50% of atoms held and Mo and Si outermost. In rev-vdW-DF2 its surface energy is 8% above that of the lowest face that was tried, (112), at chemical potentials midway between those of the film's equilibria with its two neighbouring solids.", "dft": "Plane-wave PAW DFT in our DFT code. Each adsorbed fragment and each step was calculated alone on a slab about 11 to 14 Å wide. Learned potentials proposed poses and paths, and rev-vdW-DF2 gave the structures and the adsorbates' harmonic vibrations. r²SCAN+rVV10, optB88-vdW and RPBE are single points on those. optB88-vdW is close kin to rev-vdW-DF2, so their agreement shows little. RPBE has no dispersion, and can leave a molecule unbound on those structures, which acts as a false barrier to its landing, so its kinetics means little for bulky precursors.", "network": "The steps were listed by rule: the loss of each ligand, the scissions of small fragments, chosen transfers of H and of ligands, and the ways to volatile products. A step outside that list may be faster. A metal complex or silane that any of our cycles doses is taken only in the pose in which it lands, even where a step makes it on the face. Some have a form that is lower by 0.2 to about 2 eV, so such a step can be far too slow.", "rates": "Harmonic transition-state theory, on the adsorbates' own modes less a saddle's lowest, with those under 50 cm⁻¹ raised to that, and ideal gases with their full entropy. There's no tunnelling, and equivalent paths count once. Diffusion and a molecule's landing in its adsorbed state are assumed to have no barrier. An atom joins or leaves a solid, with no barrier, as a bare adatom. On a flat face a lone one usually lies well above the solid, so the last ligand may leave more easily at a real step or island. A metal atom can also do so with one of the face's O, as at a kink, and in a further run with one halogen. Either can give etching, which may or may not be real. Where DFT's layers of a compound film's own elements, or of Al or Zn, gather into islands, atoms also pass straight between those and the solids, which can speed etching as well as growth, though a step's values are a lone adatom's. Other atoms first have to leave theirs.", "simulation": "Our own mean-field rate equations, with 15 sites a nm² and nothing fitted to measurements, ran from the clean face for up to 100 cycles. Residues can go on building up for thousands, so even a growth that isn't marked as still changing may later fall, or stop. By-products never return, one with a metal, Si or B but no C or H leaves no faster than its vapour pressure in that functional allows (where it isn't also a reactant, and the calculated solids and 100 Pa of O2 can make it up; RPBE's is often many powers of ten above the others', and can give false etching), and the face keeps its structure. In a cycle, residues stay on top and block the face, and a solid that their chemical potentials favour is only noted. The precursor was also run by itself, on the steps that all its cycles on this face share, and once more with its metal's carbides, nitrides, oxides and phosphides free to grow and one atomic layer of the film within reach. Any carbon of its own can also become graphite, with no barrier, in a third such run, and in no other. In those three its own O, and its N except on a nitride, are crowded as its other fragments are. No other solid has a surface of its own, so the model can miss the growth of an oxide that ends a real window. The cycles ended sooner only where they repeated exactly, or were very slow to integrate. Any others are marked as still changing if their deposit varied by over 5% plus 0.005 atoms a nm² in the last 30, unless they swing. A swing's mean can depend on the time steps. The metal and each calculated compound of the film's two elements can grow, with no barrier to nucleation or to mixing, though a bare metal atom reaches a compound only through its pure solid, and one atomic layer of the earlier film can react in each cycle, or in the whole of a reactant's run by itself. Many windows rest on that depth. Si or B that nothing takes up stays adsorbed, so its dose limits itself by assumption. Bare foreign adatoms that are under 1e-20 a site name no solid, unless the face also holds islands of them, or bare carbon chains.", "crowding": "A fragment's binding weakens as in DFT's layers of it, or of one with the same two or more atoms other than H, and steeply beyond the densest, which a small cell can make too sharp for a large ligand. Any other, and NH3, is raised by the layer's spreading pressure times its van der Waals footprint, and if it's volatile by at most its binding. Any attraction in DFT's layers is left out, unless single atoms gather into islands. A gas with a calculated vapour pressure counts as volatile above 1e-4 Pa, a sharp switch that can itself start or stop the growth. Only this cycle's own layers lend their curves, so another cycle on this face may crowd the same fragment differently. A molecule that may lie on top of the layer takes almost no room, so one that evaporates slowly can pile up past a layer. A metal complex's saddle is raised as its reactants are, and any other by the mean of its two sides. There are no hydrogen bonds between unlike species, so NH3 and H2O are hindered too much. In 5678 of our rev-vdW-DF2 calculations of a fragment or a saddle in a layer of another, made after this rule was chosen, the mean rise was 0.52 eV, and 0.80 eV by this rule, whose mean error was 0.50 eV (77% of the rises' mean size). 40% of those layers were of O, CO, Cl or F, and 75% on pure metals. A full layer can jam, since a step's products need their whole size in it, which can give a false lack of growth. Growth can be very sensitive to those sizes: making one residue 7% smaller cut one cycle's a hundredfold, and giving fragments that differ only in H their own sizes, in place of one, moved some onsets by over 200 K, in several functionals alike. The model also assumes that H crowds only H, that bare metal atoms crowd only each other, that a co-reactant's own O, N, halogen, Si, B, Al or Zn species crowd only each other (but for O beside a halide or oxide precursor), and that all the rest crowd each other. In DFT's layers those groups do crowd each other. The assumption stands in for a real layer's defects and for reactions on top of it, so the groups' amounts can add up to more than a real face holds. One further run has a single group."}, "checks_against_measurements": ["This model missed our pass mark against published processes (70% of each outcome right, and temperatures within 50 K, better than guessing their median and 75% in order). So did an earlier version, whose cases guided its changes. It ran at its own doses, on flat faces, and is fitted to no case, but wasn't built blind to any. Growth counted, self-limited or not, at any temperature that the paper tried, unless one foreign solid stayed favoured. The figures are rev-vdW-DF2's. Its new cases are too few for a pass. Of 6 processes that grew the metal, it grew it in 3, but all of those are just old cases with one more dose. In 6 that grew an oxide or a nitride, it grew no metal, but nothing else either. For 7 precursors, its temperatures of decomposition were a mean 219 K from the published ones (42% of the absolute temperature; +162 K with its sign), or 120 K (23%; +40 K) if their carbon can become graphite, against 85 K for guessing their median. Many of the published ones are only upper bounds, and one is disputed. On the old cases, which are no test of the changes, it grew the metal in 19 of the 24 that did (RPBE in 4, and rev-vdW-DF2 in 2 if every adsorbate crowds every other), and wrongly in 3 of the 11 that didn't. It was off by 78 K (16%; +58 K) in 18 lowest reported temperatures of growth, against 47 K for guessing, and by 267 K (50%; +255 K) in 8 of decomposition, or 126 K (24%; +37 K) with graphite, against 86 K. Temperatures outside 50 to 650 °C count as those ends, and without graphite 9 of the 15 precursors didn't decompose below 650 °C. Most of the processes that grew the metal burn the ligands of Ru, Rh or Ir, and none confirms the model's growth from a chloride, or of a silicide or an aluminide.", "The model also missed our pass mark on published processes for Co, Cu, Ni, Pt, W and four nitrides, with no silicide or aluminide among them. They were listed beforehand, but the model was then changed after runs on closely related cycles, and a few weren't calculated. In rev-vdW-DF2 it grew the metal in 13 of 15 that did (7 if every adsorbate crowds every other, and 4 in RPBE), though two of those were only a Cu precursor's own decomposition. The count stayed at 13 until more of nitrogen's steps were added, which made it 14, but that came after these results had been seen, so the gain is no test. It grew the metal in just 2 of 12 more that had been set aside as poorer tests. It grew a conducting nitride in 2 of 10 that did, and only from 450 °C. Of 28 that gave an oxide, another nitride or nothing, it wrongly grew the conductor in 11 (4 with that crowding), and nothing in 14. With O₂ or O₃ as the only co-reactant, all 12 processes of Co, Cu, Ni and W really gave oxides, but it gave the metal in 7. It was off by a mean 122 K (23% of the absolute temperature; +89 K with its sign) in 11 lowest reported temperatures of growth, most of all on the nitrides, against 79 K for guessing their median. In 11 temperatures of decomposition, many only bounds and none on Cu or Ni, it was off by 264 K (51%; +264 K), or 135 K (26%; +84 K) with graphite, against 66 K. Those figures count as 650 °C the 2 that didn't grow below that, and the 7 that didn't decompose (1 with graphite).", "Against the tabulated enthalpies of 26 whole reactions of 12 precursors (halides, carbonyls and RuO₄), for each molecule of precursor, the mean absolute error was 1.57 eV (47% of the mean size) in rev-vdW-DF2, 1.59 (47%) in r²SCAN+rVV10, 1.94 (57%) in optB88-vdW and 1.76 (52%) in RPBE. Every one was too far uphill in every method, so the methods' spread doesn't show this error. VASP repeated three of them in all but RPBE, and was a further 0.05 to 0.36 eV uphill (2% to 13% of the error). In rev-vdW-DF2, 93 differences between them of over 0.3 eV (5.1 on average) were 15% off, and 95% had the right sign. So rev-vdW-DF2 missed our pass mark (0.5 eV and 15%). For 3 that burn two precursors' ligands, the mean absolute error was 5.53 eV (8.9% of the mean size) in rev-vdW-DF2, 4.46 (7.1%) in r²SCAN+rVV10, 5.67 (9.1%) in optB88-vdW and 4.88 (7.8%) in RPBE. So rev-vdW-DF2 missed our pass mark (the same).", "Against 15 barriers of small molecules on Ru, Rh, Ir and NiAl, derived from measurements (three are those of functionals that match molecular beams, one of them RPBE), the mean absolute error was 0.41 eV (46% of the mean size) in rev-vdW-DF2, 0.50 (55%) in r²SCAN+rVV10, 0.35 (39%) in optB88-vdW and 0.16 (18%) in RPBE. On average rev-vdW-DF2 put the 7 from the gas 0.56 eV (77%) too low, the 5 splittings on the surface 0.29 eV (31%) too low and the 3 recombinations 0.28 eV (22%) too high. In rev-vdW-DF2, 29 differences between them of over 0.2 eV (0.87 on average) were 58% off, and 86% had the right sign. So rev-vdW-DF2 missed our pass mark (0.2 eV and 25%, with differences under 50% off and 85% right in sign). RPBE met it. Trends between faces are barely tested. No measured case had a halogen, a precursor or a large ligand, or was on Mo or a silicide.", "Against 9 binding energies of H, O and small molecules on Ru, Rh and Ir, derived from measurements, the mean absolute error was 0.33 eV (29% of the mean size) in rev-vdW-DF2, 0.49 (43%) in r²SCAN+rVV10, 0.33 (29%) in optB88-vdW and 0.29 (25%) in RPBE. In rev-vdW-DF2, all of them were too strong. RPBE's error is mostly that of NH₃ and two alkanes, which it binds too weakly or not at all. In rev-vdW-DF2, 7 differences between them of over 0.2 eV (0.61 on average) were 25% off, and 100% had the right sign. So rev-vdW-DF2 missed our pass mark (0.2 eV and 25%, with differences under 50% off and 85% right in sign). Trends between faces are barely tested. No measured case had a halogen, a precursor or a large ligand, or was on Mo or a compound."], "this_network": {"fragments": 25, "steps": {"with a saddle": 28, "with no saddle on their lowest proposed path": 2, "with an estimated top": 3, "dropped, since a fragment of theirs falls apart by itself": 1}, "layers": 7}, "how_steps_are_given": "Each functional's list is the reaction energy and the barrier (electronic, in eV), and log10 of the rate constant per second at 200, 300 and 400 °C. All are for the bare face, and count from reactants that lie apart, so crowding changes them. A rate is the constant times each reactant's coverage, and a landing's is for one site at its dose's pressure. The bonds and the prefactor are rev-vdW-DF2's, and the prefactor goes with the electronic barrier at 300 °C. The lists of fastest steps rank only scissions, chosen transfers and desorption, and not additions or most other reverse steps, which may be faster.", "cycle": {"simulation": "rev-vdW-DF2's at 375 °C", "outcome": "self-limited growth, off the film's composition", "its last cycle's balance for each Mo atom, to two figures, without traces but with side reactions, which an endless supply of gas can make huge": "MoCl4(g) + 2 H2(g) → Mo(s) + 4 HCl(g)", "route": "One closed route along that cycle's net flows, for one unit of Mo. Others run beside it, so its net reaction needn't be the balance. On balance this route takes up no SiCl4.", "net": {"reaction": "MoCl4(g) + 2 H2(g) → Mo(s) + 4 HCl(g)", "electronic energy, and free energy at 200, 300 and 400 °C with each gas at 1 bar, in eV": {"rev-vdW-DF2": [0.47, -0.11, -0.23, -0.35], "r²SCAN+rVV10": [0.83, 0.26, 0.14, 0.01], "optB88-vdW": [0.8, 0.23, 0.1, -0.02], "RPBE": [0.69, 0.12, 0.0, -0.13]}, "agreement": "The functionals disagree on the sign at 300 °C, where they differ by up to 0.37 eV, or 315% of its mean size.", "by_other_methods": {"about": "Enthalpy at 298 K, partly from measurement. The gases and the solid's free atoms are in each method, in Gaussians, with rev-vdW-DF2's vibrations. The atoms condense by their elements' measured enthalpies of sublimation (CRC Handbook, 2000), and a compound forms from its elements in rev-vdW-DF2. It has no spin–orbit coupling, whose lowering of a heavy atom would put deposition further downhill. No rate or simulation uses it. Against the tabulated enthalpies of 12 reductions of gaseous halides and oxides by H₂, the mean absolute error was 0.46 eV (20% of the mean size) in ωB97M-V, 0.55 (23%) in ωB97M(2) and 0.35 (15%) in CCSD(T). So ωB97M-V missed our pass mark (0.5 eV and 15%). On the 26 reactions by which the slabs' methods were checked, the mean absolute error was 0.72 eV (21% of the mean size) in ωB97M-V, 0.85 (25%) in ωB97M(2) and 0.32 (9.4%) in CCSD(T). On the 3 that burn ligands, the mean absolute error was 1.68 eV (2.7% of the mean size) in ωB97M-V, 1.68 (2.7%) in ωB97M(2) and 0.32 (2.1%) in CCSD(T) (on the 1 that gave a value). No scored case had Rh or Ir.", "enthalpy_at_25_°C_eV": {"CCSD(T)": -0.63, "ωB97M-V": -0.59, "ωB97M(2)": -0.36}}}, "doses": [{"dose": "MoCl4", "sum": "MoCl4(g) → MoCl4*", "steps": [{"step": "MoCl4(g) → MoCl4*", "rev-vdW-DF2": [-5.08, 0.0, 3.7, 3.7, 3.6], "r²SCAN+rVV10": [-5.08, 0.0, 3.7, 3.7, 3.6], "optB88-vdW": [-4.99, 0.0, 3.7, 3.7, 3.6], "RPBE": [-3.08, 0.0, 3.7, 3.7, 3.6]}]}, {"dose": "H2", "sum": "MoCl4* + 2 H2(g) → Mo(s) + 4 HCl(g)", "steps": [{"step": "MoCl4* → MoCl3* + Cl*", "rev-vdW-DF2": [0.39, 0.67, 6.2, 7.4, 8.3], "r²SCAN+rVV10": [0.32, 0.59, 7.0, 8.1, 8.9], "optB88-vdW": [0.33, 0.63, 6.6, 7.8, 8.6], "RPBE": [0.2, 0.57, 7.2, 8.3, 9.0], "bonds_at_the_saddle": "Mo–Cl 3.41 Å", "log10_prefactor": 13.3}, {"step": "MoCl3* → MoCl2* + Cl*", "note": "Its lowest proposed path only rose, with no saddle, so the barrier is a lower bound for that path.", "rev-vdW-DF2": [-0.01, 0.07, 11.7, 11.8, 11.9], "r²SCAN+rVV10": [0.03, 0.05, 11.8, 11.9, 12.0], "optB88-vdW": [-0.03, 0.06, 11.8, 11.9, 11.9], "RPBE": [-0.09, 0.07, 11.7, 11.8, 11.9], "log10_prefactor": 12.4}, {"step": "MoCl2* → MoCl* + Cl*", "rev-vdW-DF2": [0.58, 0.82, 4.2, 5.7, 6.8], "r²SCAN+rVV10": [0.88, 1.15, 0.7, 2.8, 4.3], "optB88-vdW": [0.52, 0.79, 4.5, 5.9, 7.0], "RPBE": [0.34, 0.67, 5.8, 7.0, 7.9], "bonds_at_the_saddle": "Mo–Cl 3.29 Å", "log10_prefactor": 12.9}, {"step": "H2(g) → H2*", "times": "2", "rev-vdW-DF2": [-0.61, 0.0, 5.8, 5.7, 5.7], "r²SCAN+rVV10": [-0.69, 0.0, 5.8, 5.7, 5.7], "optB88-vdW": [-0.55, 0.0, 5.8, 5.7, 5.7], "RPBE": [-0.38, 0.0, 5.8, 5.7, 5.7]}, {"step": "MoCl* → Mo* + Cl*", "rev-vdW-DF2": [0.68, 0.84, 3.5, 5.0, 6.1], "r²SCAN+rVV10": [0.81, 0.96, 2.2, 4.0, 5.2], "optB88-vdW": [0.68, 0.85, 3.4, 4.9, 6.0], "RPBE": [0.89, 1.07, 1.0, 3.0, 4.4], "bonds_at_the_saddle": "Mo–Cl 3.49 Å", "log10_prefactor": 12.4}, {"step": "H2* → 2 H*", "times": "2", "rev-vdW-DF2": [0.14, 0.29, 10.7, 11.1, 11.4], "r²SCAN+rVV10": [0.21, 0.31, 10.4, 10.9, 11.2], "optB88-vdW": [0.1, 0.32, 10.4, 10.8, 11.2], "RPBE": [0.2, 0.31, 10.5, 10.9, 11.2], "bonds_at_the_saddle": "H–H 1.38 Å", "log10_prefactor": 13.6}, {"step": "Cl* + H* → HCl*", "times": "4", "rev-vdW-DF2": [1.17, 1.21, 0.2, 2.5, 4.1], "r²SCAN+rVV10": [1.17, 1.2, 0.2, 2.5, 4.1], "optB88-vdW": [1.23, 1.27, -0.5, 1.9, 3.6], "RPBE": [1.1, 1.12, 1.0, 3.2, 4.7], "bonds_at_the_saddle": "Cl–H 1.34 Å", "log10_prefactor": 13.1}, {"step": "HCl* → HCl(g)", "times": "4", "rev-vdW-DF2": [0.51, 0.51, 9.6, 10.4, 10.9], "r²SCAN+rVV10": [0.55, 0.55, 9.1, 10.0, 10.6], "optB88-vdW": [0.51, 0.51, 9.5, 10.3, 10.9], "RPBE": [0.04, 0.04, 13.0, 13.1, 13.1], "log10_prefactor": 14.9}, {"step": "Mo* → Mo(s)", "reaction_energy_eV": {"rev-vdW-DF2": -1.89, "r²SCAN+rVV10": -2.04, "optB88-vdW": -1.8, "RPBE": -1.8}}]}]}, "competing_reactions": {"fastest_steps_of_each_reactant_and_ligand": {"MoCl4*": [{"step": "MoCl4* → MoCl3* + Cl*", "values": "as above"}, {"step": "MoCl4* + SiCl3* → MoCl3* + SiCl4*", "rev-vdW-DF2": [0.85, 1.07, 2.0, 4.0, 5.4], "r²SCAN+rVV10": [0.8, 1.04, 2.3, 4.3, 5.6], "optB88-vdW": [0.78, 0.96, 3.2, 5.0, 6.3], "RPBE": [0.7, 1.05, 2.3, 4.2, 5.6], "bonds_at_the_saddle": "Mo–Cl 3.65 Å, Cl–Si 3.02 Å", "log10_prefactor": 13.5}, {"step": "MoCl4* + Si* → MoCl3* + SiCl*", "rev-vdW-DF2": [0.81, 1.18, 0.9, 3.1, 4.7], "r²SCAN+rVV10": [0.67, 1.27, 0.0, 2.4, 4.0], "optB88-vdW": [0.79, 1.15, 1.3, 3.4, 4.9], "RPBE": [0.39, 1.12, 1.6, 3.6, 5.1], "bonds_at_the_saddle": "Mo–Cl 3.58 Å, Cl–Si 2.50 Å", "log10_prefactor": 13.5}, {"step": "MoCl4* → MoCl4(g)", "rev-vdW-DF2": [5.08, 5.08, -34.6, -25.4, -18.9], "r²SCAN+rVV10": [5.08, 5.08, -34.7, -25.4, -19.0], "optB88-vdW": [4.99, 4.99, -33.7, -24.6, -18.3], "RPBE": [3.08, 3.08, -13.3, -7.8, -4.0], "log10_prefactor": 19.3}], "SiCl4*": [{"step": "SiCl4* → SiCl3* + Cl*", "rev-vdW-DF2": [-0.46, 0.29, 9.4, 9.9, 10.3], "r²SCAN+rVV10": [-0.47, 0.25, 9.8, 10.3, 10.6], "optB88-vdW": [-0.45, 0.28, 9.5, 10.0, 10.4], "RPBE": [-0.51, 0.25, 9.8, 10.3, 10.6], "bonds_at_the_saddle": "Si–Cl 4.05 Å", "log10_prefactor": 12.5}, {"step": "SiCl4* → SiCl4(g)", "rev-vdW-DF2": [1.82, 1.82, -3.1, 0.2, 2.4], "r²SCAN+rVV10": [1.62, 1.62, -0.9, 1.9, 3.9], "optB88-vdW": [1.85, 1.85, -3.3, -0.1, 2.2], "RPBE": [0.37, 0.37, 12.5, 13.0, 13.1], "log10_prefactor": 16.2}], "H2*": [{"step": "H2* → 2 H*", "values": "as above"}, {"step": "H2* → H2(g)", "rev-vdW-DF2": [0.61, 0.61, 8.6, 9.6, 10.3], "r²SCAN+rVV10": [0.69, 0.69, 7.7, 8.9, 9.7], "optB88-vdW": [0.55, 0.55, 9.3, 10.1, 10.7], "RPBE": [0.38, 0.38, 11.1, 11.6, 12.0], "log10_prefactor": 15.0}, {"step": "H2* + Cl* → HCl* + H*", "rev-vdW-DF2": [1.31, 1.33, -1.4, 1.0, 2.6], "r²SCAN+rVV10": [1.38, 1.41, -2.3, 0.2, 2.0], "optB88-vdW": [1.33, 1.35, -1.6, 0.8, 2.5], "RPBE": [1.3, 1.33, -1.4, 1.0, 2.6], "bonds_at_the_saddle": "H–H 1.67 Å, H–Cl 1.36 Å", "log10_prefactor": 12.7}]}, "the_precursor_alone": {"about": "One dose and purge of the precursor on the clean face at 400 °C, in rev-vdW-DF2's simulation.", "gases_given_off_less_taken_up_per_nm2": {"MoCl4(g)": -13, "SiCl4(g)": 10, "MoCl3(g)": 0.29}, "left_on_each_nm2": {"MoCl4*": 2.5}, "doubt": "For its gases to leave at 400 °C, the model's crowding has to weaken their binding: MoCl3's by at least 2.2 eV. On a real face they may stay, or react in another way.", "one_of_its_routes": "MoCl4(g) → MoCl4*", "steps": [{"step": "MoCl4(g) → MoCl4*", "values": "as above"}]}, "by_thermodynamics": {"about": "Each reactant's most favourable overall reaction by itself or with the film, whatever its rate, among the calculated solids and this network's gases, by rev-vdW-DF2's free energy at 300 °C.", "MoCl4": {"reaction": "8/7 MoSi2(s) + MoCl4(g) → 3/7 Mo5Si3(s) + SiCl4(g)", "electronic energy, and free energy at 200, 300 and 400 °C with each gas at 1 bar, in eV": {"rev-vdW-DF2": [-2.18, -2.01, -1.98, -1.94], "r²SCAN+rVV10": [-2.03, -1.86, -1.82, -1.79], "optB88-vdW": [-2.17, -2.0, -1.96, -1.93], "RPBE": [-1.78, -1.61, -1.58, -1.54]}, "agreement": "The functionals agree on the sign at 300 °C, where they differ by up to 0.40 eV, or 22% of its mean size."}, "SiCl4": "none", "H2": "none"}, "decomposition_in_the_gas": {"method": "Single points in Gaussian bases in our DFT code, on PBE0-D3(BJ) structures, for the single steps that a search with the learned potential OrbMol-v2 found likeliest. Saddles have transition-state theory's rates, and bonds that break without one a ceiling, from rejoining at every collision. The rates are for 10 Pa of the vapour in 100 Pa of N2, and are forward ones alone, so less is lost where the products rejoin. Surfaces, chains and routes of several steps aren't counted, and can be far faster. Against 5 measured rates of silanes' and aluminium alkyls' eliminations at high pressure, the rates were off by a mean factor of 18.1 in ωB97M-V, 19.8 in PBE0-D3(BJ) and 86.0 in r²SCAN-D4. As free-energy barriers, in ωB97M-V, 8 differences between them of over 0.2 eV (0.68 on average) were 29% off, and 100% had the right sign. So ωB97M-V missed our pass mark (tenfold, with differences under 50% off and 85% right in sign). No transition metal's rate was checked, nor the slowing at low pressure. These rates aren't in the simulation.", "MoCl4": {"fastest_at_400_°C": "MoCl4 → MoCl3 + Cl", "log10 of a ceiling on the calculated channels' forward rate per second at 200, 300 and 400 °C": {"ωB97M-V": [-19.1, -13.3, -9.4], "PBE0-D3(BJ)": [-20.2, -14.2, -10.2], "r²SCAN-D4": [-22.6, -16.1, -11.7], "ωB97M(2)": [-20.0, -14.1, -10.0], "CCSD(T)": [-18.8, -13.1, -9.2]}}, "SiCl4": {"fastest_at_400_°C": "SiCl4 → SiCl3 + Cl", "log10 of a ceiling on the calculated channels' forward rate per second at 200, 300 and 400 °C": {"ωB97M-V": [-33.7, -25.2, -19.3], "PBE0-D3(BJ)": [-31.8, -23.6, -18.0], "r²SCAN-D4": [-31.6, -23.5, -17.9], "ωB97M(2)": [-33.3, -24.9, -19.1], "CCSD(T)": [-32.7, -24.4, -18.6]}}, "H2": {"fastest_at_400_°C": "H2 → 2 H", "log10 of a ceiling on the calculated channels' forward rate per second at 200, 300 and 400 °C": {"ωB97M-V": [-39.8, -31.6, -25.8], "PBE0-D3(BJ)": [-38.0, -30.1, -24.5], "r²SCAN-D4": [-39.4, -31.3, -25.6], "ωB97M(2)": [-39.8, -31.6, -25.8], "CCSD(T)": [-40.2, -31.9, -26.1]}}}}, "simulated_growth": {"about": "Simulated every 25 °C. Growth is the metal's atoms a nm² in the last cycle, and counts from 0.15. It's unlimited, as in chemical vapour deposition, if it's over 30 or if a dose of the precursor by itself still deposits over a quarter as much after 200 to 1,900 s of it, on the shared steps, which lack any traps or routes that this cycle's add. That deposit may then still be changing, by tenfold or more. What one reactant deposits otherwise is named at about that share, and etching is a net loss of the metal. Such rates assume an endless supply of gas. Self-limited growth needn't be saturated, since the cycle may clear the residues that stop a reactant by itself. A window is where growth is self-limited, the metal's share of the deposit is within 9 at.% of the film's, the precursor doesn't go on depositing with its residues, and no foreign solid is named. One is named only if it's favoured at the end of every dose (in unlimited growth, of the precursor's), among the elements and the incomplete set of compounds, nearly all binary, that were calculated. The face also has to hold over one atom a nm² of each of its foreign elements, even if only in whole ligands, so a solid may be favoured within a window too. Of several, the one that gains most for each of its atoms is named, though another may be more stable. All four functionals put every checked deposition from a halide, a carbonyl or RuO4 too far uphill, by about half of its enthalpy's mean size, so a lack of growth, or etching, may be false even where they agree.", "rev-vdW-DF2": {"outcomes": {"50 to 300 °C": "no growth of MoSi2", "325 to 525 °C": "self-limited growth, off the film's composition", "550 °C": "etching", "575 to 650 °C": "etching; a dose converts or removes nearly all of the main solid within reach, so the amounts may depend on that assumed depth"}, "°C": [100, 150, 200, 250, 300, 350, 400], "Mo in a cycle": [0, 0.028, 0, 0.022, 0.13, 2.3, 2.4], "Si in a cycle": [0, -0.024, 0, 0, 0, 0, 0], "Mo from the precursor alone": [0, 0.027, 0.0078, 0.02, 0, 0, 0], "still_changing_in_the_last_cycle": "150 °C", "earlier_cycles_that_did_grow_where_the_last_doesn't,_if_ten_or_more": {"175 °C": 17}, "at_300_°C_where_the_cycles_give_no_growth": {"left_on_each_nm2": {"MoCl4*": 2.4}, "most_limiting_step": "MoCl* → Mo* + Cl*, in the dose and purge of H2. Its barrier on the bare face is 0.84 eV. Made ten times faster both ways, it raises the growth a few cycles later from 0.13 to 1.4, the most of 6 tried that pile up no residue. Over the last 20 of 200 more cycles the mean growth is 1.4 with that haste, and 0.13 without. It makes a bare adatom, which real growth may not need."}}, "r²SCAN+rVV10": {"outcomes": {"50 to 325 °C": "no growth of MoSi2", "350 to 550 °C": "self-limited growth, off the film's composition", "575 °C": "self-limited growth, off the film's composition; a dose converts or removes nearly all of the main solid within reach, so the amounts may depend on that assumed depth", "600 °C": "no growth of MoSi2; a dose converts or removes nearly all of the main solid within reach, so the amounts may depend on that assumed depth", "625 to 650 °C": "etching; a dose converts or removes nearly all of the main solid within reach, so the amounts may depend on that assumed depth"}, "°C": [100, 150, 200, 250, 300, 350, 400], "Mo in a cycle": [0, 0, 0, 0, 0.025, 0.72, 2.4], "Si in a cycle": [0, 0, -0.011, 0, 0, 0, 0], "Mo from the precursor alone": [0, 0, 0, 0, 0.0059, 0, 0], "earlier_cycles_that_did_grow_where_the_last_doesn't,_if_ten_or_more": {"250 °C": 10}, "at_325_°C_where_the_cycles_give_no_growth": {"left_on_each_nm2": {"MoCl4*": 2.4}, "most_limiting_step": "Cl* + H* → HCl*, in the dose and purge of H2. Its barrier on the bare face is 1.20 eV. Made ten times faster both ways, it raises the growth a few cycles later from 0.086 to 0.47, the most of 9 tried that pile up no residue. Over the last 20 of 200 more cycles the mean growth is 0.46 with that haste, and 0.071 without."}}, "optB88-vdW": {"outcomes": {"50 to 300 °C": "no growth of MoSi2", "325 to 475 °C": "self-limited growth, off the film's composition", "500 °C": "no growth of MoSi2", "525 °C": "etching", "550 to 650 °C": "etching; a dose converts or removes nearly all of the main solid within reach, so the amounts may depend on that assumed depth"}, "°C": [100, 150, 200, 250, 300, 350, 400], "Mo in a cycle": [0, 0.0063, 0.0073, 0.012, 0.06, 2.2, 2.3], "Si in a cycle": [0, -0.0067, -0.0079, 0, 0, 0, 0], "Mo from the precursor alone": [0.0064, 0.015, 0.01, 0, 0, 0, 0], "still_changing_in_the_last_cycle": "225 °C", "earlier_cycles_that_did_grow_where_the_last_doesn't,_if_ten_or_more": {"150 °C": 20, "250 °C": 19}, "at_300_°C_where_the_cycles_give_no_growth": {"left_on_each_nm2": {"MoCl4*": 2.5}, "most_limiting_step": "Cl* + H* → HCl*, in the dose and purge of H2. Its barrier on the bare face is 1.27 eV. Made ten times faster both ways, it raises the growth a few cycles later from 0.06 to 0.7, the most of 5 tried that pile up no residue. Over the last 20 of 200 more cycles the mean growth is 0.7 with that haste, and 0.06 without."}}, "RPBE": {"outcomes": {"50 to 225 °C": "no growth of MoSi2", "250 to 350 °C": "self-limited growth, off the film's composition", "375 °C": "etching", "400 to 650 °C": "etching; a dose converts or removes nearly all of the main solid within reach, so the amounts may depend on that assumed depth"}, "°C": [100, 150, 200, 250, 300, 350, 400], "Mo in a cycle": [0, 0, 0.0052, 0.89, 1.7, 0.61, -1.1], "Si in a cycle": [-0.1, -0.092, 0, 0.0062, 0.025, 0.022, -2.1], "Mo from the precursor alone": [0, 0, 0, 0, 0, -0.033, "etches all within reach"], "still_changing_in_the_last_cycle": "125 and 175 °C", "where_the_film_loses_almost_only_Si,_which_can't_last": "50 to 100 and 150 °C", "at_225_°C_where_the_cycles_give_no_growth": {"left_on_each_nm2": {"MoCl4*": 1.7, "MoCl2*": 0.38, "Cl*": 0.32, "MoCl3*": 0.067}, "most_limiting_step": "Cl* + H* → HCl*, in the dose and purge of H2. Its barrier on the bare face is 1.12 eV. Made ten times faster both ways, it raises the growth a few cycles later from 0.12 to 0.61, the most of 8 tried that pile up no residue. Over the last 20 of 200 more cycles the mean growth is 0.61 with that haste, and 0.12 without."}}, "rev-vdW-DF2, if every adsorbate crowds every other": {"50 to 350 °C": "no growth of MoSi2", "375 to 525 °C": "self-limited growth, off the film's composition", "550 °C": "etching", "575 to 650 °C": "etching; a dose converts or removes nearly all of the main solid within reach, so the amounts may depend on that assumed depth"}, "rev-vdW-DF2, if a metal atom can join or leave the film with one halogen, as at a kink": {"50 to 250 °C": "no growth of MoSi2", "275 to 450 °C": "self-limited growth, off the film's composition", "475 °C": "self-limited growth, off the film's composition; a dose converts or removes nearly all of the main solid within reach, so the amounts may depend on that assumed depth", "500 °C": "no growth of MoSi2; a dose converts or removes nearly all of the main solid within reach, so the amounts may depend on that assumed depth", "525 to 650 °C": "etching; a dose converts or removes nearly all of the main solid within reach, so the amounts may depend on that assumed depth"}}, "one_simulated_cycle": {"about": "Cycle 5 of rev-vdW-DF2's simulation at 375 °C, on each nm². Only the largest amounts are given.", "doses": [{"dose": "MoCl4", "gases_given_off_less_taken_up": {"MoCl4(g)": -2.4}, "left_after_its_purge": {"MoCl4*": 2.4, "Cl*": 0.18}, "change_in_solids": {}}, {"dose": "SiCl4", "gases_given_off_less_taken_up": {"MoCl4(g)": 0.026}, "left_after_its_purge": {"MoCl4*": 2.4, "Cl*": 0.17}, "change_in_solids": {}}, {"dose": "H2", "gases_given_off_less_taken_up": {"HCl(g)": 9.6, "H2(g)": -4.8}, "left_after_its_purge": {"Cl*": 0.17}, "change_in_solids": {"Mo(s)": 2.4}}]}, "simulated_window_up_to_400_°C": {"rev-vdW-DF2": "none", "r²SCAN+rVV10": "none", "optB88-vdW": "none", "RPBE": "none", "agreement": "No functional has one.", "rev-vdW-DF2, if every adsorbate crowds every other": "none", "rev-vdW-DF2, if a metal atom can join or leave the film with one halogen, as at a kink": "none", "self-limited growth, without the window's other conditions": {"rev-vdW-DF2": "325 to 400 °C", "r²SCAN+rVV10": "350 to 400 °C", "optB88-vdW": "325 to 400 °C", "RPBE": "250 to 350 °C"}}}